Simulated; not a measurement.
{"formula": "Y2Ir4CuGe3", "space_group": "P-4m2", "property": "plasma frequency and Fermi velocity", "method": {"name": "r²SCAN", "program": "The DFT code and BoltzTraP2 26.3.1", "known_error": "In our tests on 28 metals, its plasma frequencies missed the measured ones by 13% in the median and were mostly too high, most of all in the magnets Fe and FeSn, at 1.7 and 2.6 times the measured."}, "notes": ["BoltzTraP2 interpolated the bands from 288 irreducible k-points. The sums over the Fermi surface are at 300 K, without spin–orbit coupling. The plasma frequency is Drude's, unscreened. All electrons are taken to have one mean free path λ, which isn't calculated. Correlations that make electrons heavier are left out."], "structure": {"cell": {"a": 4.127, "c": 10.24}, "sites": [["Y", "2g", 0, 0.5, 0.2531], ["Ir", "1a", 0, 0, 0], ["Ir", "1b", 0.5, 0.5, 0], ["Ir", "2g", 0, 0.5, 0.6343], ["Cu", "1c", 0.5, 0.5, 0.5], ["Ge", "1d", 0, 0, 0.5], ["Ge", "2g", 0, 0.5, 0.8682]], "relaxed_in": "r²SCAN", "starting_structure": "a calculated one from the Alexandria database"}, "values": {"plasma_frequency_eV": 3.53, "rms_fermi_velocity_1e5_m_per_s": 4.0, "resistivity_times_mean_free_path_1e-16_ohm_m2": 17.3, "lowest_plasma_frequency_eV": 2.47, "highest_plasma_frequency_eV": 3.95, "resistivity_times_mean_free_path_along_best_axis_1e-16_ohm_m2": 14.1, "resistivity_times_mean_free_path_along_worst_axis_1e-16_ohm_m2": 31.2}, "ground_state": {"method": "r²SCAN", "program": "dft", "energy_above_hull_meV_per_atom": 49, "magnetic_order": "none"}, "notes_on_the_results": {"notes": ["The plasma frequency is 3.95 eV in the ab plane and 2.47 along c, with a root mean square of 3.53. On their own k-mesh, these sums have 0.52 states per eV and atom at the Fermi level.", "The resistivity times λ is 14.1 × 10⁻¹⁶ Ω m² in the ab plane and 31.2 along c, with a harmonic mean of 17.3."]}, "run_times": {"this_property": ["r²SCAN single point with band energies (10 atoms, 256 k-points, bands at 50 k-points): 21 s on 4 vCPUs (AMD EPYC).", "r²SCAN single point with band energies, 4 runs (10 atoms, 256 k-points): from 10 s (bands at 126 k-points) to 26 s (bands at 320 k-points) on 16 vCPUs (AMD EPYC), summing to 70 s.", "BoltzTraP2, band interpolation and Boltzmann transport, 3 runs (10 atoms, 7 bands): from 4 s (126 irreducible k-points) to 5 s (288 irreducible k-points) on 4 vCPUs (Intel Xeon), summing to 14 s.", "Together these used 21 vCPU-minutes."]}}